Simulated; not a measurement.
{"formula": "Sr2Cu4GeP3", "space_group": "P-4m2", "property": "optical response and colour of a metal", "method": {"name": "r²SCAN", "program": "dft", "known_error": "In our tests on 21 metals, its reflectance near 633 nm missed the measured one by 4 percentage points in the median, but by 19 to 28 in copper, TiN and AuAl₂, and in an earlier test by 38 in VN."}, "notes": ["The spectrum is that of independent particles, without local fields or spin–orbit coupling. The free electrons' damping isn't calculated, but taken as 0.1 eV. The transitions between bands are smeared by 0.1 eV, and their lifetimes, which would smooth peaks and dips, are left out.", "A reflectance is a flat surface's at normal incidence, and the colour is that of its mirror reflection in daylight. They and ε are means over polarisations. The film is free-standing and has that mean ε, and the sunlight is AM1.5G. The sphere is far smaller than the wavelength, and a value for a range is a mean over photon energy. The dip is the lowest clear local minimum from 390 to 750 nm, and its place is only rough.", "r²SCAN puts the filled d bands of Cu too high, so any transitions from them begin too low, in a true metal by some tenths of an eV.", "The lowest plasmon is taken as the first energy at which ε₁ rises through zero with an ε₂ under 2, or under 5 if that zero is sharp. The strongest peak of energy loss can lie far higher. Over 8 eV ε₁ often grazes zero, so the plasmon can be many eV wide, and another zero could have counted. Its energy hasn't been tested against measurement."], "values": {"unscreened_plasma_energy_of_free_electrons_eV": 2.87, "least_unscreened_plasma_energy_over_polarisations_eV": 2.0, "polarisation_of_plasmon_and_onset": "across c", "lowest_plasmon_eV": 15.02, "interband_onset_eV": null, "reflectance_percent": {"450 nm": 34, "550 nm": 32, "633 nm": 41, "650 nm": 42}, "permittivity_at_633_nm": {"ε1": 1.1, "ε2": 6.2}, "dip_in_reflectance": {"wavelength_nm": 500, "reflectance_percent": 29}, "interband_ε2": {"0.5 eV": 75, "0.75 eV": 33, "1 eV": 25, "1.25 eV": 16, "1.5 eV": 8.6, "2 eV": 5.9, "3 eV": 11, "5 eV": 8.6}, "colour_CIELAB": {"L*": 65, "a*": 10, "b*": 1, "C*": 10}, "sunlight_absorbed_by_an_opaque_piece_percent": 50, "daylight_through_a_10_nm_film_percent": 56, "width_of_hyperbolic_range_eV": 0.05, "absorption_of_a_small_sphere_in_water_um2_per_um3": {"400 to 700 nm": 17, "700 to 1350 nm": 8.7}, "mean_interband_ε2_from_800_to_2500_nm": 28}, "structure": {"cell": {"a": 4.132, "c": 10.004}, "sites": [["Sr", "2g", 0, 0.5, 0.2417], ["Cu", "1a", 0, 0, 0], ["Cu", "1b", 0.5, 0.5, 0], ["Cu", "2g", 0, 0.5, 0.6338], ["Ge", "1c", 0.5, 0.5, 0.5], ["P", "1d", 0, 0, 0.5], ["P", "2g", 0, 0.5, 0.8711]], "relaxed_in": "r²SCAN", "starting_structure": "a calculated one from the Alexandria database"}, "ground_state": {"method": "r²SCAN", "program": "dft", "energy_above_hull_meV_per_atom": 31, "magnetic_order": "none"}, "notes_on_the_results": {"notes": ["The free electrons' plasma energy is 2.87 eV (3.2 across c and 2.0 along c). The plasmon is given for light polarised across c, where the crystal conducts best. That polarisation's ε₁ first rises through zero at 0.21 eV, but with an ε₂ of 285 that is too damped to count as a plasmon. The lowest zero that is sharp, or has little loss, is the plasmon at 15.02 eV.", "Up to 8 eV, the mean ε₂ of the transitions between bands has a local peak of 14 at 3.5 eV. For light polarised across c, the ε₂ of the transitions between bands is already over 1 at 0.3 eV, the lowest energy that is looked at, so no onset is given. A clear window, in which it stays under 1 just above the plasmon, is looked for only where the plasmon lies under 5 eV.", "At 633 nm, by axis, ε is −3.1 + 7.6i across c and 9.4 + 3.5i along c. Depending on the polarisation, it reflects 48% across c and 28% along c, a contrast of 21 points by the unrounded values.", "Between 0.5 and 5 eV, a small sphere of it in water absorbs with its most prominent peak at 2.13 eV, where its cross-section for each volume is 23 μm² per μm³ and ε is −1.3 + 6.3i for the polarisation that absorbs most. By 5 eV that cross-section has risen further, to 56. The sphere's plasmon needs ε₁ near −3.5 and a small ε₂.", "From 1.51 eV to 1.56 eV the crystal is hyperbolic: ε₁ is negative for one polarisation and positive for another, and in both larger in size than ε₂. The loss matters least at 1.52 eV, where ε is −11 + 11i across c and 4.2 + 3.9i along c. Its lower end is set by the positive ε₁, and just beyond it ε is 4.0 + 4.0i along c. Its upper end is set by the negative ε₁, and just beyond it ε is −10 + 10i across c."]}, "run_times": {"this_property": ["r²SCAN single point with independent-particle optics (10 atoms, 384 k-points, 192-point k-mesh for the optics, 124 bands, k·p interpolation between the k-points): 74 s on 4 vCPUs (AMD EPYC)."]}}